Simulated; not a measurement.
{"formula": "ZrBi2", "space_group": "C2/m", "property": "relaxed structure and formation energy", "method": {"name": "r²SCAN+rVV10", "program": "dft"}, "notes": ["A learned potential took the relaxation's first steps, and DFT finished it. No distortion of lower symmetry was looked for, except any that an order of spins or orbitals brings, so the crystal may be unstable against one.", "The values with spin–orbit coupling rest on a further run, with no atom moved. All the others leave it out. In our tests on four compounds of Pb, formation energies lay 0.12 eV per atom below measured enthalpies on average without the coupling, and 0.03 below with it.", "The hull is built from a list of measured and predicted phases of these elements, in the same method. Most of those were relaxed by a learned potential and then loosely by DFT, which in a few left the potential's cell as it was.", "In our tests the cohesive energies of 22 transition metals missed by 0.4 eV per atom on average, and a compound carries its elements' errors in proportion.", "Without spin–orbit coupling, which lowers free atoms of Tl, Pb, Bi and Po, the cohesive energy is too high.", "The states at the Fermi level are averaged over about 0.1 eV.", "A label such as Bi1 counts that element's sites, in the structure's order."], "structure": {"cell": {"a": 10.804, "b": 4.028, "c": 8.214, "beta": 113.59}, "sites": [["Zr", "4i", 0.1592, 0, 0.1673], ["Bi", "4i", 0.1584, 0, 0.5481], ["Bi", "4i", 0.4373, 0, 0.149]], "relaxed_in": "r²SCAN+rVV10", "before_relaxation": {"source": "a calculated one from the Alexandria database", "space_group": "C2/m", "cell": {"a": 10.92, "b": 4.069, "c": 8.251, "beta": 113.5}, "sites": [["Zr", "4i", 0.1601, 0, 0.1649], ["Bi", "4i", 0.1583, 0, 0.5483], ["Bi", "4i", 0.4399, 0, 0.1529]]}}, "values": {"formation_energy_eV_per_atom": -0.352, "energy_above_hull_meV_per_atom": 35, "cohesive_energy_eV_per_atom": 4.04, "band_gap_eV": 0.0, "states_at_fermi_level_per_eV_per_atom": 0.3, "unenhanced_sommerfeld_coefficient_mJ_per_K2_per_mol_of_atoms": 0.72, "density_g_per_cm3": 10.32, "volume_Å3_per_atom": 27.3, "magnetic_order": "none", "formation_energy_with_spin_orbit_eV_per_atom": -0.325, "band_gap_with_spin_orbit_eV": 0.0, "states_at_fermi_level_with_spin_orbit_per_eV_per_atom": 0.28, "dimensions_of_bonding": 3, "is_polar": false, "nearest_neighbours_Å": {"Zr–Bi": 3.07}, "neighbours": {"Zr": "8 Bi at 3.07 to 3.13 Å and 1 Zr at 3.44 Å", "Bi1": "3 Zr (2 at 3.12 and 1 at 3.13 Å) and 5 Bi (2 at 3.14, 1 at 3.19 and 2 at 3.66 Å)", "Bi2": "5 Zr (1 at 3.07, 2 at 3.09 and 2 at 3.12 Å) and 3 Bi (1 at 3.24 and 2 at 3.66 Å)"}, "lowest_mixture_of_other_formulas": [{"formula": "Zr3Bi5", "space_group": "P-4n2", "share_of_atoms": 0.889, "formation_energy_eV_per_atom": -0.402, "structure_is_from": "the Materials Project"}, {"formula": "Bi", "share_of_atoms": 0.111}], "energy_above_that_mixture_meV_per_atom": 5}, "notes_on_the_results": {"notes": ["The formation energy is relative to ω-Zr (lower in r²SCAN+rVV10 than its usual form) and rhombohedral Bi.", "The crystal lies 35 meV per atom above another structure of this formula, one from the Materials Project in space group Pnnm. That structure has a formation energy of −0.387 eV per atom and 26.9 Å³ per atom, and is listed with 24 atoms in its primitive cell. On its own mesh of k-points, that structure's gap is zero in r²SCAN+rVV10. The Materials Project or the COD lists a sample in that space group.", "No lower state came from starting with parallel spins."], "on_the_method": {"known_error": "On compounds with a large volume per atom in our tests, it missed measured formation enthalpies by 0.06 eV per atom and volumes by 1.7% on average. Its competing phases and elements may have used any of our builds. Put on one zero, their energies agreed within 0.13 meV per atom in nine of ten, but about one magnetic run in fifty ended in another state."}}, "run_times": {"relaxation_and_ground_state": ["The learned potential PET-MAD, first guess at the structure, which DFT may not use (6 atoms): 9 s on 4 vCPUs (AMD EPYC).", "r²SCAN+rVV10 single point, 2 runs (6 atoms): 14 s (240 k-points, light settings) and 19 s (72 k-points, spin-polarised) on 4 vCPUs (Intel Xeon).", "r²SCAN+rVV10 single point, 3 runs (6 atoms): from 5 s (576 k-points) to 9 s (240 k-points, spin-polarised, light settings) on 16 vCPUs, summing to 22 s.", "r²SCAN+rVV10 relaxation (6 atoms, 240 k-points, 6 steps): 17 s on 16 vCPUs (Intel Xeon).", "r²SCAN+rVV10 single point with band energies (6 atoms, 288 k-points, bands at 424 k-points): 9 s on 16 vCPUs (AMD EPYC).", "r²SCAN+rVV10 single point with density of states (6 atoms, 120 k-points, 960-point k-mesh for the density of states): 10 s on 16 vCPUs (AMD EPYC).", "r²SCAN+rVV10+SOC single point with density of states (6 atoms, 120 k-points, 960-point k-mesh for the density of states): 25 s on 16 vCPUs (Intel Xeon).", "Together these used 25 vCPU-minutes."]}}